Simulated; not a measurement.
{"formula": "Ba2CuTeO6", "space_group": "P-1", "property": "the band gap in the modified Becke–Johnson potential, a semilocal stand-in for a hybrid", "method": {"name": "the mBJ potential, starting from the crystal as relaxed in r²SCAN", "program": "VASP 6.6.1", "run_in": "mBJ", "in_general": "Tran and Blaha's potential (2009) is made for gaps. It is self-consistent on the ground state's structure and magnetic order, without spin–orbit coupling. In our tests against measured gaps, it erred by 0.2 eV without bias for 29 common s–p semiconductors, where r²SCAN was 0.55 too low. mBJ averaged 0.7 too low for wide-gap insulators, 0.4 for empty d shells and 1.3 for copper(I). Open d shells can be far off. VASP gives the potential and its levels, and our own scripts find the band edges.", "caveats": ["The authors of mBJ fitted its two parameters to the measured band gaps of 23 solids, and this crystal may have been among them."]}, "values": {"band_gap_in_mBJ_in_eV": 2.45, "excess_of_the_least_direct_gap_over_the_band_gap_in_mBJ_in_eV": 0.04}, "structure": {"cell": {"a": 5.722, "b": 5.878, "c": 10.138, "alpha": 74.19, "beta": 88.72, "gamma": 61.06}, "sites": [["Ba", "2i", 0.1278, 0.7388, 0.3772], ["Ba", "2i", 0.2929, 0.4345, 0.8517], ["Cu", "2i", 0.3962, 0.1837, 0.2152], ["Te", "1a", 0, 0, 0], ["Te", "1f", 0.5, 0, 0.5], ["O", "2i", 0.1547, 0.6386, 0.1251], ["O", "2i", 0.1622, 0.0957, 0.1268], ["O", "2i", 0.1665, 0.1998, 0.3757], ["O", "2i", 0.328, 0.8826, 0.9105], ["O", "2i", 0.3709, 0.2756, 0.5931], ["O", "2i", 0.3798, 0.7963, 0.6418]], "relaxed_in": "r²SCAN", "starting_structure": "a calculated one from the Open Quantum Materials Database"}, "notes_on_the_results": {"notes": ["Band gap in mBJ, by VASP, on the structure and in the magnetic order that r²SCAN gave: 2.45 eV, indirect. The least direct gap is 2.49 eV. That is in the zone of the magnetic cell, which is twice as large as the crystal's primitive cell and folds its bands.", "The potential's strength c, which follows from the cell's mean of |∇ρ|/ρ, is 1.39. Becke and Johnson's own potential has c = 1.", "Band gap in r²SCAN itself, by our DFT code in the ground state: 1.19 eV, indirect.", "Moments within atomic spheres in mBJ: Cu 0.80 μB (r²SCAN has 0.64)."]}, "run_times": {"this_calculation": ["VASP, mBJ ground state and band-edge search, including its r²SCAN start (40 atoms, 16 k-points, spin-polarised): 82 min on 16 vCPUs (Intel Xeon)."]}}